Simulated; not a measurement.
{"formula": "C11H9Br3Cu2N2O2", "space_group": "P-1", "property": "orbital make-up of the electronic states", "method": {"name": "r²SCAN+rVV10, with Löwdin's projections of the states", "program": "our DFT code", "known_error": "In our tests on 61 crystals, our DFT code and VASP agreed within 0.05 eV on a centre and 1 point on a share nine times in ten, but another choice of orbitals often changes a share by 10 to 60% of itself, and typically moves a centre by 0.1 eV, or by 0.3 for an early metal's d and 0.7 for a metal's p."}, "notes": ["Our DFT code projects the states on free atoms' orbitals, made orthogonal by Löwdin's method, and our own script averages over energy, so counts and shares are approximate.", "A shell's centre is the mean energy of the middle 80% of its filled states, over all its element's atoms, and its marks are the means around their 10% and 90% points. Its count includes its share of the bonds, so a formally empty shell has one too.", "Energies are from the valence-band top, and states are counted down to −12 eV. A shell may have gaps between its marks, so its centre is a mean and needn't be a level. Weight in a distant band can pull a mark far out, and the centre too.", "The shares of the highest filled and the lowest empty state are means over any states that are degenerate with them. Those within 0.3 eV can differ, since a flatter band nearby can outweigh that state.", "The rest of the states lies in shells that aren't named, such as most elements' outer s, or in no orbital, as between the atoms. Most metals' empty p shells aren't projected on, so their neighbours' counts and shares take in part of that weight.", "These states are calculated without spin–orbit coupling, which would split Br 4p.", "The remaining notes are on the crystal's structure and ground state.", "r²SCAN binds monovalent Cu in oxides too weakly against divalent Cu and the metal, by about 0.1 eV for each Cu atom in our test against measurement. So it makes Cu₂O unstable against CuO and Cu, though the real one is stable. r²SCAN binds monovalent Cu in halides too weakly against divalent Cu and the metal, by 0.3 to 0.5 eV for each Cu atom in our tests against measurement. So it makes the real CuCl, CuBr and CuI unstable, and halides with less Cu too stable.", "Without a U, the gap in r²SCAN+rVV10 of a compound with moments on an open d shell can be several times too narrow.", "r²SCAN+rVV10 can choose the wrong magnetic order, or give one to a crystal that really has none."], "caution": "Some of these results are doubtful; see the notes after them.", "structure": {"cell": {"a": 8.773, "b": 9.596, "c": 10.014, "alpha": 73.37, "beta": 70.52, "gamma": 63.53}, "sites": [["N", "2i", 0.0791, 0.2625, 0.3442], ["N", "2i", 0.3821, 0.8765, 0.867], ["H", "2i", 0.0708, 0.2911, 0.68], ["H", "2i", 0.0824, 0.7335, 0.0807], ["H", "2i", 0.1749, 0.6998, 0.6413], ["H", "2i", 0.1761, 0.9546, 0.0389], ["H", "2i", 0.2395, 0.532, 0.3119], ["H", "2i", 0.2522, 0.5269, 0.921], ["H", "2i", 0.2849, 0.4074, 0.6564], ["H", "2i", 0.4961, 0.5625, 0.7175], ["H", "2i", 0.5023, 0.1293, 0.4976], ["Cu", "2i", 0.1729, 0.0315, 0.3589], ["Cu", "2i", 0.4657, 0.0481, 0.8206], ["C", "2i", 0.0283, 0.4168, 0.6758], ["C", "2i", 0.0888, 0.6421, 0.6527], ["C", "2i", 0.1477, 0.4808, 0.6621], ["C", "2i", 0.1456, 0.4839, 0.3205], ["C", "2i", 0.1957, 0.3227, 0.3318], ["C", "2i", 0.1953, 0.7386, 0.9957], ["C", "2i", 0.2454, 0.8628, 0.9726], ["C", "2i", 0.2883, 0.6258, 0.906], ["C", "2i", 0.3796, 0.2009, 0.3443], ["C", "2i", 0.4268, 0.6434, 0.7941], ["C", "2i", 0.472, 0.7695, 0.7782], ["O", "2i", 0.3904, 0.0499, 0.3488], ["O", "2i", 0.3951, 0.2142, 0.4751], ["Br", "2i", 0.0746, 0.9995, 0.6582], ["Br", "2i", 0.2665, 0.1968, 0.0018], ["Br", "2i", 0.3799, 0.7719, 0.2956]], "relaxed_in": "r²SCAN+rVV10", "starting_structure": "a measured one from the Crystallography Open Database"}, "values": {"filled_shells": {"N 2p": {"electrons_per_atom": 3.6, "centre_eV": -5.33, "lower_mark_eV": -10.5, "upper_mark_eV": -1.8}, "H 1s": {"electrons_per_atom": 0.7, "centre_eV": -6.25, "lower_mark_eV": -10.3, "upper_mark_eV": -3.5}, "Cu 3d": {"electrons_per_atom": 9.3, "centre_eV": -2.29, "lower_mark_eV": -4.1, "upper_mark_eV": -0.8}, "C 2p": {"electrons_per_atom": 2.7, "centre_eV": -5.34, "lower_mark_eV": -10.1, "upper_mark_eV": -1.7}, "O 2p": {"electrons_per_atom": 4.7, "centre_eV": -4.25, "lower_mark_eV": -8.5, "upper_mark_eV": -1.4}, "Br 4p": {"electrons_per_atom": 5.5, "centre_eV": -1.75, "lower_mark_eV": -3.6, "upper_mark_eV": -0.4}}, "shares_within_0.3_eV_of_the_valence_band_top_percent": {"Br 4p": 49, "Cu 3d": 30, "O 2p": 8, "N 2p": 6, "C 2p": 3, "the rest": 4}, "shares_within_0.3_eV_of_the_conduction_band_bottom_percent": {"Cu 3d": 53, "Br 4p": 23, "O 2p": 8, "N 2p": 7, "C 2p": 2, "H 1s": 1, "the rest": 5}, "shares_of_the_highest_filled_state_percent": {"Br 4p": 51, "Cu 3d": 39, "O 2p": 3, "N 2p": 2, "C 2p": 2, "the rest": 2}, "shares_of_the_lowest_empty_state_percent": {"Cu 3d": 56, "Br 4p": 20, "O 2p": 9, "N 2p": 6, "C 2p": 2, "H 1s": 1, "the rest": 6}, "other_spins_edge_below_the_valence_band_top_eV": 0.03, "other_spins_edge_above_the_conduction_band_bottom_eV": 1.71, "top_and_bottom_have_opposite_spins": false}, "ground_state": {"method": "r²SCAN+rVV10", "program": "our DFT code", "energy_above_hull_meV_per_atom": 237, "magnetic_order": "ferromagnetic", "kind_of_order_is_decided_in_this_method": false}, "notes_on_the_results": {"notes": ["What a shell has below the lowest energy that is counted, as in the 2s bands of N, O and F, is left out, so its count can be short. That limit may run through a band here, so the marks and centres of N 2p, H 1s and C 2p may depend on it.", "The remaining notes are on the crystal's structure and ground state.", "The magnetic order is undecided, since the lowest states are too close to rank with confidence.", "The gap depends on the order: in r²SCAN+rVV10 and on the same k-points, another state, with opposed spins and no net moment, has a gap that is 0.11 eV wider."]}, "run_times": {"this_property": ["Our DFT code, r²SCAN+rVV10 single point with density of states (58 atoms, 36 k-points, 336-point k-mesh for the density of states, spin-polarised): 10 min on 16 vCPUs (Intel Xeon)."]}}